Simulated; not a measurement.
{"formula": "La2Cu4AgGe3", "space_group": "P-4m2", "property": "optical response and colour of a metal", "method": {"name": "r²SCAN", "program": "dft", "known_error": "In our tests on 21 metals, its reflectance near 633 nm missed the measured one by 4 percentage points in the median, but by 19 to 28 in copper, TiN and AuAl₂, and in an earlier test by 38 in VN."}, "notes": ["The spectrum is that of independent particles, without local fields or spin–orbit coupling. The free electrons' damping isn't calculated, but taken as 0.1 eV. The transitions between bands are smeared by 0.1 eV, and their lifetimes, which would smooth peaks and dips, are left out.", "A reflectance is a flat surface's at normal incidence, and the colour is that of its mirror reflection in daylight. They and ε are means over polarisations. The film is free-standing and has that mean ε, and the sunlight is AM1.5G. The sphere is far smaller than the wavelength, and a value for a range is a mean over photon energy.", "r²SCAN puts the filled d bands of Cu too high, so any transitions from them begin too low, in a true metal by some tenths of an eV. r²SCAN misplaces the f levels of La, so the transitions from or to them are unreliable.", "The lowest plasmon is taken as the first energy at which ε₁ rises through zero with an ε₂ under 2, or under 5 if that zero is sharp. The strongest peak of energy loss can lie far higher. Over 8 eV ε₁ often grazes zero, so the plasmon can be many eV wide, and another zero could have counted. Its energy hasn't been tested against measurement."], "values": {"unscreened_plasma_energy_of_free_electrons_eV": 4.11, "least_unscreened_plasma_energy_over_polarisations_eV": 3.2, "polarisation_of_plasmon_and_onset": "across c", "lowest_plasmon_eV": 13.87, "interband_onset_eV": null, "reflectance_percent": {"450 nm": 47, "550 nm": 47, "633 nm": 51, "650 nm": 52}, "permittivity_at_633_nm": {"ε1": -0.99, "ε2": 15}, "interband_ε2": {"0.5 eV": 47, "0.75 eV": 38, "1 eV": 33, "1.25 eV": 24, "1.5 eV": 22, "2 eV": 14, "3 eV": 12, "5 eV": 7.6}, "plasmonic_quality_−ε1/ε2_at_633_nm": 0.07, "colour_CIELAB": {"L*": 75, "a*": 2, "b*": 1, "C*": 2}, "sunlight_absorbed_by_an_opaque_piece_percent": 44, "daylight_through_a_10_nm_film_percent": 30, "width_of_hyperbolic_range_eV": 0.0, "absorption_of_a_small_sphere_in_water_um2_per_um3": {"400 to 700 nm": 18, "700 to 1350 nm": 6.1}, "mean_interband_ε2_from_800_to_2500_nm": 32}, "structure": {"cell": {"a": 4.297, "c": 9.958}, "sites": [["La", "2g", 0, 0.5, 0.2401], ["Cu", "1a", 0, 0, 0], ["Cu", "1b", 0.5, 0.5, 0], ["Cu", "2g", 0, 0.5, 0.6315], ["Ag", "1c", 0.5, 0.5, 0.5], ["Ge", "1d", 0, 0, 0.5], ["Ge", "2g", 0, 0.5, 0.872]], "relaxed_in": "r²SCAN", "starting_structure": "a calculated one from the Alexandria database"}, "ground_state": {"method": "r²SCAN", "program": "dft", "energy_above_hull_meV_per_atom": 40, "magnetic_order": "none"}, "notes_on_the_results": {"notes": ["The free electrons' plasma energy is 4.11 eV (4.5 across c and 3.2 along c). The plasmon is given for light polarised across c, where the crystal conducts best. That polarisation's ε₁ first rises through zero at 1.92 eV, but with an ε₂ of 16 that is too damped to count as a plasmon. The lowest zero that is sharp, or has little loss, is the plasmon at 13.87 eV.", "For light polarised across c, the ε₂ of the transitions between bands is already over 1 at 0.3 eV, the lowest energy that is looked at, so no onset is given. A clear window, in which it stays under 1 just above the plasmon, is looked for only where the plasmon lies under 5 eV.", "At 633 nm, by axis, ε is 0.49 + 16i across c and −4.0 + 12i along c. Depending on the polarisation, it reflects 50% across c and 53% along c, a contrast of 4 points by the unrounded values.", "The absorption of a small sphere of it in water has no strong, clear peak between 0.5 and 5 eV, but rises to 64 μm² per μm³ by 5 eV. The sphere's plasmon needs ε₁ near −3.5 and a small ε₂.", "From 2.75 eV to 3.50 eV, ε₁ is negative for one polarisation and positive for another, and that is the widest of several such stretches. But to count as hyperbolic it has to be larger in size than ε₂ in both, and no such range is 0.05 eV wide. Within that stretch it comes nearest at 3.07 eV, where ε is −2.1 + 12i across c and 2.0 + 12i along c."]}, "run_times": {"this_property": ["r²SCAN single point with independent-particle optics (10 atoms, 294 k-points, 147-point k-mesh for the optics, 159 bands, k·p interpolation between the k-points): 77 s on 4 vCPUs (AMD EPYC)."]}}